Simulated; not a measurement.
{"formula": "C2H5ClZn", "space_group": "Pbca", "property": "effective masses", "method": {"name": "r²SCAN+rVV10 without spin–orbit coupling or phonons, as the bare bands' conductivity masses, averaged over each edge's carriers at 300 K", "program": "The DFT code and BoltzTraP2 26.3.1", "known_error": "We have no test on bands as narrow as its holes', whose masses depend strongly on the functional, and whose real carriers often hop as small polarons, while in our tests the electrons' masses of 12 semiconductors were 8% off HSE06's."}, "notes": ["The layers lie in the ac plane.", "A carrier's mass is the harmonic mean over directions.", "The distance to the next band is the least at one k-point, among the states within 0.1 eV of the edge.", "Coordinates of k are in the reciprocal axes of the conventional cell.", "The remaining notes are on the crystal's structure and ground state.", "The gap in r²SCAN+rVV10 is typically 20 to 30% too narrow, by our tests."], "structure": {"cell": {"a": 5.883, "b": 21.255, "c": 6.166}, "sites": [["Zn", "8c", 0.183, 0.1899, 0.0163], ["C", "8c", 0.1102, 0.1036, 0.9398], ["C", "8c", 0.248, 0.5556, 0.0642], ["H", "8c", 0.071, 0.5977, 0.5261], ["H", "8c", 0.0685, 0.5583, 0.0201], ["H", "8c", 0.1311, 0.0977, 0.7649], ["H", "8c", 0.1962, 0.0074, 0.0316], ["H", "8c", 0.2407, 0.0625, 0.2394], ["Cl", "8c", 0.1019, 0.2071, 0.4211]], "relaxed_in": "r²SCAN+rVV10", "starting_structure": "a measured one from the Crystallography Open Database"}, "values": {"electron_mass_mₑ": 0.98, "electron_masses_by_direction_mₑ": {"along c": 0.91, "along a": 0.98, "along b": 1.0}, "electron_mass_within_layers_mₑ": 0.95, "electron_density_of_states_mass_mₑ": 0.97, "effective_density_of_conduction_states_at_300_K_per_cm3": 2.4e+19, "conduction_bottom_at": "Γ", "distance_to_the_next_conduction_band_eV": 0.0, "hole_mass_mₑ": 9.0, "hole_masses_by_direction_mₑ": {"along b": 5.0, "along c": 11, "along a": 24}, "hole_mass_within_layers_mₑ": 15, "hole_density_of_states_mass_mₑ": 13, "effective_density_of_valence_states_at_300_K_per_cm3": 1.2e+21, "valence_top_at": "near k = (0.01, 0, 0.33)", "distance_to_the_next_valence_band_eV": 0.0}, "ground_state": {"method": "r²SCAN+rVV10", "program": "dft", "energy_above_hull_meV_per_atom": 103, "magnetic_order": "none"}, "notes_on_the_results": {"notes": ["The remaining notes are on the crystal's structure and ground state.", "Its volume ends 7% smaller than in the measured structure from which it began. The calculation leaves out thermal and zero-point expansion."]}, "run_times": {"this_property": ["r²SCAN+rVV10 single point with band energies, 7 runs (72 atoms, 16 k-points): from 10 s (bands at 1 k-point) to 96 s (bands at 320 k-points) on 16 vCPUs (AMD EPYC), summing to 6.1 min.", "BoltzTraP2, band interpolation and Boltzmann transport (72 atoms, 10 bands, 498 irreducible k-points): 7 s on 4 vCPUs (AMD EPYC).", "Together these used 98 vCPU-minutes."]}}